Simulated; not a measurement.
{"material": "amorphous Hf₀.₇Si₀.₃O₁.₇₁N₀.₁₉ on 4H-SiC", "family": "amorphous insulators on GaN and silicon carbide", "design": {"channel": "4H-SiC", "host": "Hf", "guest": "Si", "share": 0.3, "nitrogen": 0.1}, "what": "one periodic stack of amorphous Hf₀.₇Si₀.₃O₁.₇₁N₀.₁₉ and 4H-SiC(0001), with two interfaces", "formula": "Hf24C120H24N8O68Si130", "method": "Quenched from the melt with the learned potential PET-MAD, and partly relaxed in r²SCAN with the channel's inner planes held. The barriers use this stack's line-up, HSE06 edges for the channel, and dielectric-dependent PBE0 edges for the vibrating glass. The channel is two mirrored halves, whose backs are capped with hydrogen and face each other across a gap.", "check_against_measurements": {"summary": "Barriers for holes were compared with 18 photoemission values from three groups, mostly of simple oxides on GaN. A change of insulator within one group's values was 0.63 eV off, against 1.03 eV for predicting no change, but among the metal oxides alone it was hardly better than predicting no change. Barriers for electrons failed the same check (1.6 eV off, no better than no change), and oxynitrides, the interface's own dipole and the other properties are unchecked.", "properties": {"barrier for holes": {"bar": "missed, with an error in a change of 0.63 eV, where 0.5 was allowed and predicting no change gives 1.03", "least_change_taken_as_resolved": "0.65 eV"}}, "failed": {"barrier for electrons": "an error in a change of 1.63 eV, against a bar of 0.50 and 1.60 for predicting no change"}}, "known_limit": "Against 12 measured cases on GaN and SiC, ten of this method's conduction edges were within about 0.8 eV, as often high as low. MgO's was about 3 eV too low, and that of an oxide of Al and Ti 1.5 eV too high. So a change in the barrier for electrons between insulators was no better than predicting none.", "caveats": ["By our own rule, a cell is partly crystallised if its cations' strongest Bragg peak is over half a perfect crystal's. Glassy ones have 0.15 to 0.4 of it, and some lie between.", "The hybrid's gaps of these glasses can miss those of real films by about 2 eV either way. Silica's is 9.9 eV against a measured 8.9 (Afanas'ev and Stesmans, 2000), and MgO's barriers on GaN are 2.3 eV for holes and 0.1 for electrons, against a measured 1.2 and 2.8 (Supardan and colleagues, 2019)."], "against_photoemission": "This very pair wasn't compared. In the check's HfO₂ on 4H-SiC, the insulator's conduction edge over the channel's valence edge is 0.23 eV above one group's measured value, and the barrier for holes is 0.57 eV above one group's measured value. Nitrogen moves the valence edge, and this design may miss by another amount.", "quench_ps": 13.8, "partly_crystallised": false, "strongest_bragg_peak_of_the_cations": 0.315, "barriers_ev": {"electrons": 0.468, "holes": 2.526}, "r2scan_gap_at_one_k_point_ev": 2.154, "largest_force_left_ev_angstrom": 0.056, "structure_from_learned_potential": {"lattice_angstrom": [[9.228, 5.328, 0.0], [-9.228, 5.328, 0.0], [0.0, 0.0, 44.756]], "sites_fractional": [["Si", 0.996, 0.5071, 0.6149], ["Si", 0.1641, 0.8318, 0.6127], ["Si", 0.9999, 0.001, 0.6124], ["Si", 0.1684, 0.3345, 0.6127], ["Si", 0.332, 0.6636, 0.6131], ["Si", 0.3327, 0.1667, 0.6132], ["Si", 0.4996, 0.5003, 0.6112], ["Si", 0.6621, 0.8303, 0.611], ["Si", 0.497, 0.0002, 0.6133], ["Si", 0.6661, 0.3327, 0.6137], ["Si", 0.8295, 0.6656, 0.6134], ["Si", 0.8314, 0.1653, 0.6132], ["C", 0.1668, 0.6671, 0.5992], ["C", 0.3318, 0.9998, 0.5987], ["C", 0.1671, 0.1672, 0.5987], ["C", 0.3327, 0.4999, 0.5972], ["C", 0.496, 0.8334, 0.599], ["C", 0.4997, 0.3323, 0.5991], ["C", 0.6654, 0.6662, 0.5977], ["C", 0.8314, 0.9993, 0.5982], ["C", 0.6647, 0.1652, 0.5991], ["C", 0.829, 0.4996, 0.5987], ["C", 0.998, 0.8323, 0.5989], ["C", 0.9987, 0.3348, 0.5999], ["Si", 0.1666, 0.6664, 0.5567], ["Si", 0.3332, 0.9999, 0.5564], ["Si", 0.1669, 0.1669, 0.5564], ["Si", 0.3329, 0.5, 0.5558], ["Si", 0.4988, 0.8334, 0.5563], ["Si", 0.5, 0.333, 0.5565], ["Si", 0.6667, 0.6664, 0.5559], ["Si", 0.8332, 0.0003, 0.5561], ["Si", 0.6664, 0.1665, 0.5565], ["Si", 0.8325, 0.4997, 0.5566], ["Si", 0.9995, 0.8328, 0.5565], ["Si", 0.9997, 0.3339, 0.5571], ["C", 0.1667, 0.5, 0.5421], ["C", 0.3333, 0.8333, 0.5421], ["C", 0.1667, 1.0, 0.5421], ["C", 0.3333, 0.3333, 0.5421], ["C", 0.5, 0.6667, 0.5421], ["C", 0.5, 0.1667, 0.5421], ["C", 0.6667, 0.5, 0.5421], ["C", 0.8333, 0.8333, 0.5421], ["C", 0.6667, 1.0, 0.5421], ["C", 0.8333, 0.3333, 0.5421], ["C", 0.0, 0.6667, 0.5421], ["C", 0.0, 0.1667, 0.5421], ["Si", 0.1667, 0.5, 0.4998], ["Si", 0.3333, 0.8333, 0.4998], ["Si", 0.1667, 1.0, 0.4998], ["Si", 0.3333, 0.3333, 0.4998], ["Si", 0.5, 0.6667, 0.4998], ["Si", 0.5, 0.1667, 0.4998], ["Si", 0.6667, 0.5, 0.4998], ["Si", 0.8333, 0.8333, 0.4998], ["Si", 0.6667, 1.0, 0.4998], ["Si", 0.8333, 0.3333, 0.4998], ["Si", 0.0, 0.6667, 0.4998], ["Si", 0.0, 0.1667, 0.4998], ["C", 0.1667, 0.6667, 0.4857], ["C", 0.3333, 0.0, 0.4857], ["C", 0.1667, 0.1667, 0.4857], ["C", 0.3333, 0.5, 0.4857], ["C", 0.5, 0.8333, 0.4857], ["C", 0.5, 0.3333, 0.4857], ["C", 0.6667, 0.6667, 0.4857], ["C", 0.8333, 0.0, 0.4857], ["C", 0.6667, 0.1667, 0.4857], ["C", 0.8333, 0.5, 0.4857], ["C", 0.0, 0.8333, 0.4857], ["C", 0.0, 0.3333, 0.4857], ["Si", 0.1667, 0.6667, 0.4435], ["Si", 0.3333, 0.0, 0.4435], ["Si", 0.1667, 0.1667, 0.4435], ["Si", 0.3333, 0.5, 0.4435], ["Si", 0.5, 0.8333, 0.4435], ["Si", 0.5, 0.3333, 0.4435], ["Si", 0.6667, 0.6667, 0.4435], ["Si", 0.8333, 0.0, 0.4435], ["Si", 0.6667, 0.1667, 0.4435], ["Si", 0.8333, 0.5, 0.4435], ["Si", 0.0, 0.8333, 0.4435], ["Si", 0.0, 0.3333, 0.4435], ["C", 1.0, 0.5, 0.4296], ["C", 0.1667, 0.8333, 0.4296], ["C", 0.0, 0.0, 0.4296], ["C", 0.1667, 0.3333, 0.4296], ["C", 0.3333, 0.6667, 0.4296], ["C", 0.3333, 0.1667, 0.4296], ["C", 0.5, 0.5, 0.4296], ["C", 0.6667, 0.8333, 0.4296], ["C", 0.5, 1.0, 0.4296], ["C", 0.6667, 0.3333, 0.4296], ["C", 0.8333, 0.6667, 0.4296], ["C", 0.8333, 0.1667, 0.4296], ["Si", 1.0, 0.5, 0.3873], ["Si", 0.1667, 0.8333, 0.3873], ["Si", 0.0, 0.0, 0.3873], ["Si", 0.1667, 0.3333, 0.3873], ["Si", 0.3333, 0.6667, 0.3873], ["Si", 0.3333, 0.1667, 0.3873], ["Si", 0.5, 0.5, 0.3873], ["Si", 0.6667, 0.8333, 0.3873], ["Si", 0.5, 1.0, 0.3873], ["Si", 0.6667, 0.3333, 0.3873], ["Si", 0.8333, 0.6667, 0.3873], ["Si", 0.8333, 0.1667, 0.3873], ["C", 0.1667, 0.6667, 0.3732], ["C", 0.3333, 0.0, 0.3732], ["C", 0.1667, 0.1667, 0.3732], ["C", 0.3333, 0.5, 0.3732], ["C", 0.5, 0.8333, 0.3732], ["C", 0.5, 0.3333, 0.3732], ["C", 0.6667, 0.6667, 0.3732], ["C", 0.8333, 0.0, 0.3732], ["C", 0.6667, 0.1667, 0.3732], ["C", 0.8333, 0.5, 0.3732], ["C", 0.0, 0.8333, 0.3732], ["C", 0.0, 0.3333, 0.3732], ["H", 0.1667, 0.6667, 0.3493], ["H", 0.3333, 0.0, 0.3493], ["H", 0.1667, 0.1667, 0.3493], ["H", 0.3333, 0.5, 0.3493], ["H", 0.5, 0.8333, 0.3493], ["H", 0.5, 0.3333, 0.3493], ["H", 0.6667, 0.6667, 0.3493], ["H", 0.8333, 0.0, 0.3493], ["H", 0.6667, 0.1667, 0.3493], ["H", 0.8333, 0.5, 0.3493], ["H", 0.0, 0.8333, 0.3493], ["H", 0.0, 0.3333, 0.3493], ["Si", 0.0006, 0.5038, 0.9992], ["Si", 0.1698, 0.8334, 0.0015], ["Si", 0.0056, 0.9936, 0.9981], ["Si", 0.1691, 0.3357, 0.0007], ["Si", 0.3339, 0.668, 0.0012], ["Si", 0.3373, 0.1713, 0.0006], ["Si", 0.499, 0.5024, 0.9992], ["Si", 0.6683, 0.8352, 0.0], ["Si", 0.5038, 0.0065, 0.9998], ["Si", 0.6724, 0.3363, 0.9993], ["Si", 0.8288, 0.6631, 0.0007], ["Si", 0.8349, 0.1677, 0.9993], ["C", 0.1677, 0.6667, 0.0144], ["C", 0.3353, 0.0028, 0.0142], ["C", 0.1659, 0.1657, 0.0133], ["C", 0.3348, 0.5012, 0.0151], ["C", 0.5014, 0.8367, 0.0134], ["C", 0.505, 0.3381, 0.0132], ["C", 0.6654, 0.6671, 0.0142], ["C", 0.8391, 0.001, 0.0123], ["C", 0.6703, 0.1698, 0.0145], ["C", 0.8349, 0.5013, 0.0143], ["C", 0.9992, 0.8291, 0.0142], ["C", 0.0013, 0.3359, 0.0129], ["Si", 0.1665, 0.6663, 0.0565], ["Si", 0.334, 0.0007, 0.0563], ["Si", 0.1659, 0.1661, 0.0559], ["Si", 0.3339, 0.5002, 0.0566], ["Si", 0.5004, 0.8341, 0.056], ["Si", 0.5013, 0.3345, 0.0558], ["Si", 0.6661, 0.6663, 0.0563], ["Si", 0.8349, 0.0003, 0.0555], ["Si", 0.6673, 0.1674, 0.0562], ["Si", 0.8335, 0.5, 0.0563], ["Si", 0.9994, 0.8326, 0.0563], ["Si", 0.9999, 0.3339, 0.0558], ["C", 0.1667, 0.5, 0.0702], ["C", 0.3333, 0.8333, 0.0702], ["C", 0.1667, 1.0, 0.0702], ["C", 0.3333, 0.3333, 0.0702], ["C", 0.5, 0.6667, 0.0702], ["C", 0.5, 0.1667, 0.0702], ["C", 0.6667, 0.5, 0.0702], ["C", 0.8333, 0.8333, 0.0702], ["C", 0.6667, 1.0, 0.0702], ["C", 0.8333, 0.3333, 0.0702], ["C", 0.0, 0.6667, 0.0702], ["C", 0.0, 0.1667, 0.0702], ["Si", 0.1667, 0.5, 0.1125], ["Si", 0.3333, 0.8333, 0.1125], ["Si", 0.1667, 1.0, 0.1125], ["Si", 0.3333, 0.3333, 0.1125], ["Si", 0.5, 0.6667, 0.1125], ["Si", 0.5, 0.1667, 0.1125], ["Si", 0.6667, 0.5, 0.1125], ["Si", 0.8333, 0.8333, 0.1125], ["Si", 0.6667, 1.0, 0.1125], ["Si", 0.8333, 0.3333, 0.1125], ["Si", 0.0, 0.6667, 0.1125], ["Si", 0.0, 0.1667, 0.1125], ["C", 0.1667, 0.6667, 0.1266], ["C", 0.3333, 0.0, 0.1266], ["C", 0.1667, 0.1667, 0.1266], ["C", 0.3333, 0.5, 0.1266], ["C", 0.5, 0.8333, 0.1266], ["C", 0.5, 0.3333, 0.1266], ["C", 0.6667, 0.6667, 0.1266], ["C", 0.8333, 0.0, 0.1266], ["C", 0.6667, 0.1667, 0.1266], ["C", 0.8333, 0.5, 0.1266], ["C", 0.0, 0.8333, 0.1266], ["C", 0.0, 0.3333, 0.1266], ["Si", 0.1667, 0.6667, 0.1688], ["Si", 0.3333, 0.0, 0.1688], ["Si", 0.1667, 0.1667, 0.1688], ["Si", 0.3333, 0.5, 0.1688], ["Si", 0.5, 0.8333, 0.1688], ["Si", 0.5, 0.3333, 0.1688], ["Si", 0.6667, 0.6667, 0.1688], ["Si", 0.8333, 0.0, 0.1688], ["Si", 0.6667, 0.1667, 0.1688], ["Si", 0.8333, 0.5, 0.1688], ["Si", 0.0, 0.8333, 0.1688], ["Si", 0.0, 0.3333, 0.1688], ["C", 1.0, 0.5, 0.1827], ["C", 0.1667, 0.8333, 0.1827], ["C", 0.0, 0.0, 0.1827], ["C", 0.1667, 0.3333, 0.1827], ["C", 0.3333, 0.6667, 0.1827], ["C", 0.3333, 0.1667, 0.1827], ["C", 0.5, 0.5, 0.1827], ["C", 0.6667, 0.8333, 0.1827], ["C", 0.5, 1.0, 0.1827], ["C", 0.6667, 0.3333, 0.1827], ["C", 0.8333, 0.6667, 0.1827], ["C", 0.8333, 0.1667, 0.1827], ["Si", 1.0, 0.5, 0.225], ["Si", 0.1667, 0.8333, 0.225], ["Si", 0.0, 0.0, 0.225], ["Si", 0.1667, 0.3333, 0.225], ["Si", 0.3333, 0.6667, 0.225], ["Si", 0.3333, 0.1667, 0.225], ["Si", 0.5, 0.5, 0.225], ["Si", 0.6667, 0.8333, 0.225], ["Si", 0.5, 1.0, 0.225], ["Si", 0.6667, 0.3333, 0.225], ["Si", 0.8333, 0.6667, 0.225], ["Si", 0.8333, 0.1667, 0.225], ["C", 0.1667, 0.6667, 0.2391], ["C", 0.3333, 0.0, 0.2391], ["C", 0.1667, 0.1667, 0.2391], ["C", 0.3333, 0.5, 0.2391], ["C", 0.5, 0.8333, 0.2391], ["C", 0.5, 0.3333, 0.2391], ["C", 0.6667, 0.6667, 0.2391], ["C", 0.8333, 0.0, 0.2391], ["C", 0.6667, 0.1667, 0.2391], ["C", 0.8333, 0.5, 0.2391], ["C", 0.0, 0.8333, 0.2391], ["C", 0.0, 0.3333, 0.2391], ["H", 0.1667, 0.6667, 0.263], ["H", 0.3333, 0.0, 0.263], ["H", 0.1667, 0.1667, 0.263], ["H", 0.3333, 0.5, 0.263], ["H", 0.5, 0.8333, 0.263], ["H", 0.5, 0.3333, 0.263], ["H", 0.6667, 0.6667, 0.263], ["H", 0.8333, 0.0, 0.263], ["H", 0.6667, 0.1667, 0.263], ["H", 0.8333, 0.5, 0.263], ["H", 0.0, 0.8333, 0.263], ["H", 0.0, 0.3333, 0.263], ["O", 0.9951, 0.0066, 0.6486], ["Si", 0.3472, 0.5018, 0.6624], ["Si", 0.6572, 0.9018, 0.8923], ["Si", 0.3205, 0.5098, 0.9495], ["Hf", 0.268, 0.1568, 0.778], ["Hf", 0.2363, 0.2676, 0.7115], ["O", 0.0249, 0.9649, 0.9617], ["Hf", 0.417, 0.9868, 0.744], ["O", 0.1729, 0.8323, 0.9651], ["O", 0.774, 0.3724, 0.8482], ["O", 0.2073, 0.6781, 0.7643], ["Hf", 0.0071, 0.9154, 0.7315], ["O", 0.7789, 0.3527, 0.9058], ["O", 0.5867, 0.998, 0.9049], ["O", 0.3017, 0.4978, 0.9141], ["O", 0.0789, 0.52, 0.7164], ["O", 0.321, 0.7776, 0.8851], ["O", 0.7383, 0.7429, 0.8239], ["N", 0.0096, 0.7262, 0.7276], ["O", 0.1903, 0.3585, 0.964], ["Hf", 0.5862, 0.4173, 0.7554], ["O", 0.6927, 0.5404, 0.9086], ["O", 0.5236, 0.1521, 0.8567], ["N", 0.8511, 0.8284, 0.7018], ["O", 0.4887, 0.1068, 0.7076], ["N", 0.1863, 0.3531, 0.6514], ["O", 0.344, 0.6467, 0.6499], ["O", 0.3227, 0.6503, 0.9644], ["O", 0.1826, 0.0496, 0.7034], ["O", 0.3329, 0.1563, 0.6501], ["Hf", 0.5648, 0.2628, 0.8183], ["O", 0.8293, 0.1886, 0.7497], ["O", 0.0441, 0.273, 0.7104], ["Hf", 0.3416, 0.6003, 0.874], ["O", 0.8047, 0.6463, 0.9633], ["O", 0.8197, 0.6642, 0.6494], ["Hf", 0.9457, 0.3659, 0.8711], ["O", 0.9877, 0.4342, 0.8201], ["O", 0.4879, 0.5017, 0.6478], ["N", 0.482, 0.5152, 0.9595], ["O", 0.6042, 0.4562, 0.8406], ["O", 0.2281, 0.9379, 0.8592], ["O", 0.5735, 0.9488, 0.7565], ["Hf", 0.6682, 0.1754, 0.6776], ["O", 0.6914, 0.502, 0.719], ["Si", 0.9619, 0.3459, 0.7297], ["Si", 0.9552, 0.0908, 0.8997], ["O", 0.7129, 0.0108, 0.705], ["O", 0.8249, 0.1684, 0.9629], ["Si", 0.8666, 0.4872, 0.8199], ["O", 0.3504, 0.4757, 0.6978], ["O", 0.8396, 0.9614, 0.7564], ["O", 0.892, 0.2006, 0.8984], ["O", 0.2876, 0.8264, 0.7148], ["O", 0.106, 0.1391, 0.7498], ["O", 0.2375, 0.9717, 0.7633], ["Hf", 0.196, 0.2373, 0.8411], ["O", 0.8272, 0.103, 0.811], ["O", 0.8109, 0.9362, 0.91], ["Hf", 0.879, 0.5448, 0.931], ["O", 0.4588, 0.5878, 0.8408], ["O", 0.656, 0.8256, 0.6474], ["Hf", 0.1325, 0.7298, 0.8572], ["O", 0.0417, 0.3879, 0.7639], ["Hf", 0.6748, 0.1696, 0.937], ["Hf", 0.8502, 0.6388, 0.6924], ["Si", 0.1419, 0.6837, 0.7305], ["Hf", 0.8573, 0.9564, 0.8305], ["Hf", 0.6018, 0.3607, 0.8829], ["O", 0.6959, 0.9344, 0.8583], ["O", 0.1707, 0.8402, 0.6495], ["Hf", 0.6537, 0.6762, 0.936], ["O", 0.9921, 0.5173, 0.9627], ["N", 0.9903, 0.5192, 0.6522], ["Hf", 0.007, 0.361, 0.6684], ["O", 0.7495, 0.424, 0.7931], ["O", 0.9919, 0.7587, 0.9195], ["O", 0.5603, 0.5316, 0.7881], ["O", 0.2337, 0.0005, 0.9183], ["O", 0.9554, 0.654, 0.8298], ["N", 0.0699, 0.0787, 0.8097], ["N", 0.3783, 0.3137, 0.7451], ["Si", 0.1001, 0.89, 0.941], ["O", 0.1517, 0.3916, 0.8631], ["O", 0.4918, 0.0092, 0.6514], ["Si", 0.592, 0.588, 0.8225], ["Hf", 0.9823, 0.1791, 0.7805], ["O", 0.4982, 0.1947, 0.9139], ["Hf", 0.3034, 0.9934, 0.6756], ["Si", 0.7322, 0.0131, 0.7411], ["O", 0.1971, 0.3553, 0.8033], ["Hf", 0.3927, 0.9991, 0.8878], ["O", 0.2442, 0.6589, 0.8336], ["O", 0.6609, 0.3167, 0.6506], ["O", 0.6926, 0.3436, 0.9624], ["O", 0.5536, 0.7286, 0.9003], ["O", 0.3389, 0.1857, 0.9649], ["O", 0.0264, 0.5612, 0.8882], ["Hf", 0.3049, 0.2191, 0.9237], ["O", 0.0037, 0.0745, 0.8656], ["O", 0.5176, 0.029, 0.9639], ["N", 0.8289, 0.1613, 0.6527], ["O", 0.8354, 0.3234, 0.7043], ["Hf", 0.1767, 0.532, 0.7959], ["O", 0.5067, 0.1919, 0.7756], ["O", 0.6706, 0.8265, 0.9638], ["Hf", 0.8168, 0.9527, 0.6719], ["O", 0.0998, 0.1566, 0.9186], ["O", 0.3635, 0.2319, 0.8197], ["O", 0.3777, 0.3027, 0.8816]]}, "structure_after_r2scan": {"lattice_angstrom": [[9.228, 5.328, 0.0], [-9.228, 5.328, 0.0], [0.0, 0.0, 44.756]], "sites_fractional": [["Si", 0.9964, 0.5066, 0.6146], ["Si", 0.1649, 0.8317, 0.6123], ["Si", 0.9999, 0.0004, 0.6119], ["Si", 0.1686, 0.3341, 0.6122], ["Si", 0.3329, 0.6632, 0.6128], ["Si", 0.3324, 0.166, 0.6127], ["Si", 0.4997, 0.4998, 0.611], ["Si", 0.6633, 0.8304, 0.6109], ["Si", 0.4975, 1.0, 0.613], ["Si", 0.6662, 0.3326, 0.6134], ["Si", 0.8298, 0.665, 0.613], ["Si", 0.8321, 0.1652, 0.6131], ["C", 0.1673, 0.6668, 0.5992], ["C", 0.3322, 0.9995, 0.5985], ["C", 0.1671, 0.1667, 0.5985], ["C", 0.3332, 0.4996, 0.5971], ["C", 0.4969, 0.8332, 0.5991], ["C", 0.4999, 0.3322, 0.599], ["C", 0.6653, 0.6658, 0.5977], ["C", 0.8318, 0.9993, 0.5981], ["C", 0.6653, 0.1653, 0.599], ["C", 0.8297, 0.4994, 0.5986], ["C", 0.9985, 0.832, 0.5988], ["C", 0.9991, 0.3347, 0.5998], ["Si", 0.1667, 0.6663, 0.5566], ["Si", 0.3332, 0.9998, 0.5562], ["Si", 0.1669, 0.1668, 0.5562], ["Si", 0.333, 0.4999, 0.5557], ["Si", 0.4989, 0.8333, 0.5563], ["Si", 0.5001, 0.333, 0.5564], ["Si", 0.6666, 0.6663, 0.5559], ["Si", 0.8331, 0.0002, 0.556], ["Si", 0.6665, 0.1664, 0.5565], ["Si", 0.8326, 0.4996, 0.5565], ["Si", 0.9996, 0.8327, 0.5564], ["Si", 0.9997, 0.3338, 0.5569], ["C", 0.1667, 0.5, 0.5421], ["C", 0.3333, 0.8333, 0.5421], ["C", 0.1667, 1.0, 0.5421], ["C", 0.3333, 0.3333, 0.5421], ["C", 0.5, 0.6667, 0.5421], ["C", 0.5, 0.1667, 0.5421], ["C", 0.6667, 0.5, 0.5421], ["C", 0.8333, 0.8333, 0.5421], ["C", 0.6667, 1.0, 0.5421], ["C", 0.8333, 0.3333, 0.5421], ["C", 0.0, 0.6667, 0.5421], ["C", 0.0, 0.1667, 0.5421], ["Si", 0.1667, 0.5, 0.4998], ["Si", 0.3333, 0.8333, 0.4998], ["Si", 0.1667, 1.0, 0.4998], ["Si", 0.3333, 0.3333, 0.4998], ["Si", 0.5, 0.6667, 0.4998], ["Si", 0.5, 0.1667, 0.4998], ["Si", 0.6667, 0.5, 0.4998], ["Si", 0.8333, 0.8333, 0.4998], ["Si", 0.6667, 1.0, 0.4998], ["Si", 0.8333, 0.3333, 0.4998], ["Si", 0.0, 0.6667, 0.4998], ["Si", 0.0, 0.1667, 0.4998], ["C", 0.1667, 0.6667, 0.4857], ["C", 0.3333, 0.0, 0.4857], ["C", 0.1667, 0.1667, 0.4857], ["C", 0.3333, 0.5, 0.4857], ["C", 0.5, 0.8333, 0.4857], ["C", 0.5, 0.3333, 0.4857], ["C", 0.6667, 0.6667, 0.4857], ["C", 0.8333, 0.0, 0.4857], ["C", 0.6667, 0.1667, 0.4857], ["C", 0.8333, 0.5, 0.4857], ["C", 0.0, 0.8333, 0.4857], ["C", 0.0, 0.3333, 0.4857], ["Si", 0.1667, 0.6667, 0.4435], ["Si", 0.3333, 0.0, 0.4435], ["Si", 0.1667, 0.1667, 0.4435], ["Si", 0.3333, 0.5, 0.4435], ["Si", 0.5, 0.8333, 0.4435], ["Si", 0.5, 0.3333, 0.4435], ["Si", 0.6667, 0.6667, 0.4435], ["Si", 0.8333, 0.0, 0.4435], ["Si", 0.6667, 0.1667, 0.4435], ["Si", 0.8333, 0.5, 0.4435], ["Si", 0.0, 0.8333, 0.4435], ["Si", 0.0, 0.3333, 0.4435], ["C", 1.0, 0.5, 0.4296], ["C", 0.1667, 0.8333, 0.4296], ["C", 0.0, 0.0, 0.4296], ["C", 0.1667, 0.3333, 0.4296], ["C", 0.3333, 0.6667, 0.4296], ["C", 0.3333, 0.1667, 0.4296], ["C", 0.5, 0.5, 0.4296], ["C", 0.6667, 0.8333, 0.4296], ["C", 0.5, 1.0, 0.4296], ["C", 0.6667, 0.3333, 0.4296], ["C", 0.8333, 0.6667, 0.4296], ["C", 0.8333, 0.1667, 0.4296], ["Si", 1.0, 0.5, 0.3873], ["Si", 0.1667, 0.8333, 0.3873], ["Si", 0.0, 0.0, 0.3873], ["Si", 0.1667, 0.3333, 0.3873], ["Si", 0.3333, 0.6667, 0.3873], ["Si", 0.3333, 0.1667, 0.3873], ["Si", 0.5, 0.5, 0.3873], ["Si", 0.6667, 0.8333, 0.3873], ["Si", 0.5, 1.0, 0.3873], ["Si", 0.6667, 0.3333, 0.3873], ["Si", 0.8333, 0.6667, 0.3873], ["Si", 0.8333, 0.1667, 0.3873], ["C", 0.1667, 0.6667, 0.3732], ["C", 0.3333, 0.0, 0.3732], ["C", 0.1667, 0.1667, 0.3732], ["C", 0.3333, 0.5, 0.3732], ["C", 0.5, 0.8333, 0.3732], ["C", 0.5, 0.3333, 0.3732], ["C", 0.6667, 0.6667, 0.3732], ["C", 0.8333, 0.0, 0.3732], ["C", 0.6667, 0.1667, 0.3732], ["C", 0.8333, 0.5, 0.3732], ["C", 0.0, 0.8333, 0.3732], ["C", 0.0, 0.3333, 0.3732], ["H", 0.1667, 0.6667, 0.3493], ["H", 0.3333, 0.0, 0.3493], ["H", 0.1667, 0.1667, 0.3493], ["H", 0.3333, 0.5, 0.3493], ["H", 0.5, 0.8333, 0.3493], ["H", 0.5, 0.3333, 0.3493], ["H", 0.6667, 0.6667, 0.3493], ["H", 0.8333, 0.0, 0.3493], ["H", 0.6667, 0.1667, 0.3493], ["H", 0.8333, 0.5, 0.3493], ["H", 0.0, 0.8333, 0.3493], ["H", 0.0, 0.3333, 0.3493], ["Si", 0.0, 0.5025, 0.9991], ["Si", 0.1687, 0.8324, 0.0013], ["Si", 0.0043, 0.9927, 0.9982], ["Si", 0.1683, 0.3337, 0.0007], ["Si", 0.3324, 0.6666, 0.0009], ["Si", 0.336, 0.1692, 0.0006], ["Si", 0.4982, 0.501, 0.9991], ["Si", 0.6675, 0.8341, 0.9998], ["Si", 0.502, 0.0042, 0.9997], ["Si", 0.6714, 0.3351, 0.9993], ["Si", 0.8288, 0.6626, 0.0006], ["Si", 0.8339, 0.1661, 0.9991], ["C", 0.1671, 0.6661, 0.0142], ["C", 0.3342, 0.0012, 0.0141], ["C", 0.1652, 0.1645, 0.0133], ["C", 0.3338, 0.5001, 0.0149], ["C", 0.5004, 0.835, 0.0132], ["C", 0.5039, 0.3365, 0.013], ["C", 0.665, 0.6662, 0.014], ["C", 0.8381, 0.9999, 0.0122], ["C", 0.6691, 0.1682, 0.0143], ["C", 0.8342, 0.5004, 0.0142], ["C", 0.9986, 0.8284, 0.0141], ["C", 0.0008, 0.3345, 0.0126], ["Si", 0.1663, 0.6662, 0.0564], ["Si", 0.3338, 0.0003, 0.0562], ["Si", 0.1656, 0.1657, 0.0559], ["Si", 0.3338, 0.5, 0.0566], ["Si", 0.5, 0.8337, 0.0559], ["Si", 0.5012, 0.3344, 0.0558], ["Si", 0.6659, 0.666, 0.0562], ["Si", 0.8347, 0.0001, 0.0555], ["Si", 0.6671, 0.1671, 0.0561], ["Si", 0.8334, 0.4999, 0.0562], ["Si", 0.9992, 0.8322, 0.0563], ["Si", 0.9998, 0.3336, 0.0557], ["C", 0.1667, 0.5, 0.0702], ["C", 0.3333, 0.8333, 0.0702], ["C", 0.1667, 1.0, 0.0702], ["C", 0.3333, 0.3333, 0.0702], ["C", 0.5, 0.6667, 0.0702], ["C", 0.5, 0.1667, 0.0702], ["C", 0.6667, 0.5, 0.0702], ["C", 0.8333, 0.8333, 0.0702], ["C", 0.6667, 1.0, 0.0702], ["C", 0.8333, 0.3333, 0.0702], ["C", 0.0, 0.6667, 0.0702], ["C", 0.0, 0.1667, 0.0702], ["Si", 0.1667, 0.5, 0.1125], ["Si", 0.3333, 0.8333, 0.1125], ["Si", 0.1667, 1.0, 0.1125], ["Si", 0.3333, 0.3333, 0.1125], ["Si", 0.5, 0.6667, 0.1125], ["Si", 0.5, 0.1667, 0.1125], ["Si", 0.6667, 0.5, 0.1125], ["Si", 0.8333, 0.8333, 0.1125], ["Si", 0.6667, 1.0, 0.1125], ["Si", 0.8333, 0.3333, 0.1125], ["Si", 0.0, 0.6667, 0.1125], ["Si", 0.0, 0.1667, 0.1125], ["C", 0.1667, 0.6667, 0.1266], ["C", 0.3333, 0.0, 0.1266], ["C", 0.1667, 0.1667, 0.1266], ["C", 0.3333, 0.5, 0.1266], ["C", 0.5, 0.8333, 0.1266], ["C", 0.5, 0.3333, 0.1266], ["C", 0.6667, 0.6667, 0.1266], ["C", 0.8333, 0.0, 0.1266], ["C", 0.6667, 0.1667, 0.1266], ["C", 0.8333, 0.5, 0.1266], ["C", 0.0, 0.8333, 0.1266], ["C", 0.0, 0.3333, 0.1266], ["Si", 0.1667, 0.6667, 0.1688], ["Si", 0.3333, 0.0, 0.1688], ["Si", 0.1667, 0.1667, 0.1688], ["Si", 0.3333, 0.5, 0.1688], ["Si", 0.5, 0.8333, 0.1688], ["Si", 0.5, 0.3333, 0.1688], ["Si", 0.6667, 0.6667, 0.1688], ["Si", 0.8333, 0.0, 0.1688], ["Si", 0.6667, 0.1667, 0.1688], ["Si", 0.8333, 0.5, 0.1688], ["Si", 0.0, 0.8333, 0.1688], ["Si", 0.0, 0.3333, 0.1688], ["C", 1.0, 0.5, 0.1827], ["C", 0.1667, 0.8333, 0.1827], ["C", 0.0, 0.0, 0.1827], ["C", 0.1667, 0.3333, 0.1827], ["C", 0.3333, 0.6667, 0.1827], ["C", 0.3333, 0.1667, 0.1827], ["C", 0.5, 0.5, 0.1827], ["C", 0.6667, 0.8333, 0.1827], ["C", 0.5, 1.0, 0.1827], ["C", 0.6667, 0.3333, 0.1827], ["C", 0.8333, 0.6667, 0.1827], ["C", 0.8333, 0.1667, 0.1827], ["Si", 1.0, 0.5, 0.225], ["Si", 0.1667, 0.8333, 0.225], ["Si", 0.0, 0.0, 0.225], ["Si", 0.1667, 0.3333, 0.225], ["Si", 0.3333, 0.6667, 0.225], ["Si", 0.3333, 0.1667, 0.225], ["Si", 0.5, 0.5, 0.225], ["Si", 0.6667, 0.8333, 0.225], ["Si", 0.5, 1.0, 0.225], ["Si", 0.6667, 0.3333, 0.225], ["Si", 0.8333, 0.6667, 0.225], ["Si", 0.8333, 0.1667, 0.225], ["C", 0.1667, 0.6667, 0.2391], ["C", 0.3333, 0.0, 0.2391], ["C", 0.1667, 0.1667, 0.2391], ["C", 0.3333, 0.5, 0.2391], ["C", 0.5, 0.8333, 0.2391], ["C", 0.5, 0.3333, 0.2391], ["C", 0.6667, 0.6667, 0.2391], ["C", 0.8333, 0.0, 0.2391], ["C", 0.6667, 0.1667, 0.2391], ["C", 0.8333, 0.5, 0.2391], ["C", 0.0, 0.8333, 0.2391], ["C", 0.0, 0.3333, 0.2391], ["H", 0.1667, 0.6667, 0.263], ["H", 0.3333, 0.0, 0.263], ["H", 0.1667, 0.1667, 0.263], ["H", 0.3333, 0.5, 0.263], ["H", 0.5, 0.8333, 0.263], ["H", 0.5, 0.3333, 0.263], ["H", 0.6667, 0.6667, 0.263], ["H", 0.8333, 0.0, 0.263], ["H", 0.6667, 0.1667, 0.263], ["H", 0.8333, 0.5, 0.263], ["H", 0.0, 0.8333, 0.263], ["H", 0.0, 0.3333, 0.263], ["O", 0.9947, 0.0061, 0.6482], ["Si", 0.3466, 0.5, 0.6623], ["Si", 0.6508, 0.8964, 0.8925], ["Si", 0.3205, 0.5077, 0.9498], ["Hf", 0.2665, 0.1508, 0.7783], ["Hf", 0.2356, 0.2649, 0.7119], ["O", 0.0213, 0.9637, 0.9616], ["Hf", 0.4175, 0.9847, 0.7438], ["O", 0.1688, 0.8296, 0.9647], ["O", 0.7681, 0.3674, 0.849], ["O", 0.1993, 0.671, 0.7657], ["Hf", 0.0091, 0.912, 0.7318], ["O", 0.7748, 0.3476, 0.906], ["O", 0.5825, 0.9943, 0.9051], ["O", 0.2992, 0.4894, 0.9142], ["O", 0.0806, 0.5162, 0.7166], ["O", 0.3155, 0.7747, 0.8861], ["O", 0.7307, 0.7355, 0.8243], ["N", 0.0103, 0.7217, 0.7266], ["O", 0.1917, 0.3541, 0.9637], ["Hf", 0.5862, 0.4157, 0.756], ["O", 0.6929, 0.5396, 0.9085], ["O", 0.5179, 0.1475, 0.8574], ["N", 0.8583, 0.8267, 0.7011], ["O", 0.4877, 0.1022, 0.7073], ["N", 0.1853, 0.3527, 0.6509], ["O", 0.3445, 0.645, 0.6497], ["O", 0.3198, 0.6469, 0.9641], ["O", 0.1826, 0.0494, 0.703], ["O", 0.3318, 0.154, 0.6496], ["Hf", 0.5585, 0.2572, 0.8192], ["O", 0.8302, 0.1852, 0.7499], ["O", 0.0434, 0.269, 0.7108], ["Hf", 0.3336, 0.5955, 0.8746], ["O", 0.8049, 0.6458, 0.9631], ["O", 0.8186, 0.6609, 0.6491], ["Hf", 0.9398, 0.3604, 0.8719], ["O", 0.9792, 0.4256, 0.8201], ["O", 0.4864, 0.4995, 0.6476], ["N", 0.4818, 0.5135, 0.9592], ["O", 0.5974, 0.4517, 0.8414], ["O", 0.2255, 0.9365, 0.86], ["O", 0.5731, 0.9466, 0.7563], ["Hf", 0.6684, 0.1748, 0.6772], ["O", 0.6899, 0.5017, 0.7196], ["Si", 0.9612, 0.342, 0.7303], ["Si", 0.9489, 0.0844, 0.8999], ["O", 0.7144, 0.0093, 0.705], ["O", 0.8234, 0.1652, 0.9626], ["Si", 0.8611, 0.4819, 0.8208], ["O", 0.3467, 0.4721, 0.6978], ["O", 0.8391, 0.9569, 0.7558], ["O", 0.8835, 0.1923, 0.8982], ["O", 0.2899, 0.8192, 0.7159], ["O", 0.1066, 0.1379, 0.7503], ["O", 0.2336, 0.9673, 0.762], ["Hf", 0.1907, 0.23, 0.8418], ["O", 0.8201, 0.0919, 0.8101], ["O", 0.8049, 0.929, 0.9098], ["Hf", 0.8783, 0.5412, 0.9311], ["O", 0.4485, 0.5826, 0.8408], ["O", 0.6609, 0.8286, 0.6475], ["Hf", 0.125, 0.7276, 0.86], ["O", 0.0408, 0.3854, 0.7644], ["Hf", 0.672, 0.1661, 0.9376], ["Hf", 0.8503, 0.6345, 0.6918], ["Si", 0.1422, 0.6797, 0.7312], ["Hf", 0.8508, 0.9495, 0.8306], ["Hf", 0.5982, 0.3578, 0.8837], ["O", 0.6895, 0.9288, 0.8584], ["O", 0.1728, 0.8397, 0.6492], ["Hf", 0.655, 0.6754, 0.9362], ["O", 0.9914, 0.5142, 0.9625], ["N", 0.9883, 0.5161, 0.6522], ["Hf", 0.0098, 0.3628, 0.6692], ["O", 0.7441, 0.422, 0.794], ["O", 0.9909, 0.7574, 0.9188], ["O", 0.5515, 0.5242, 0.7889], ["O", 0.2286, 0.0016, 0.9185], ["O", 0.9519, 0.6475, 0.8315], ["N", 0.0659, 0.0717, 0.8101], ["N", 0.3788, 0.3062, 0.7452], ["Si", 0.0965, 0.889, 0.941], ["O", 0.144, 0.3842, 0.8635], ["O", 0.493, 0.0102, 0.651], ["Si", 0.5835, 0.5814, 0.8232], ["Hf", 0.9821, 0.1758, 0.7811], ["O", 0.4943, 0.1937, 0.9145], ["Hf", 0.3041, 0.9937, 0.675], ["Si", 0.7319, 0.0096, 0.7412], ["O", 0.1902, 0.3486, 0.8042], ["Hf", 0.3881, 0.9974, 0.889], ["O", 0.2296, 0.6498, 0.8359], ["O", 0.6612, 0.3157, 0.6504], ["O", 0.6917, 0.342, 0.9623], ["O", 0.5478, 0.7234, 0.9005], ["O", 0.3371, 0.1821, 0.9649], ["O", 0.0227, 0.5535, 0.8901], ["Hf", 0.2999, 0.2225, 0.9246], ["O", 0.9962, 0.0668, 0.8658], ["O", 0.5136, 0.0243, 0.9636], ["N", 0.8313, 0.1627, 0.6527], ["O", 0.8355, 0.3219, 0.7048], ["Hf", 0.172, 0.5267, 0.7973], ["O", 0.503, 0.1852, 0.7765], ["O", 0.6698, 0.8251, 0.9636], ["Hf", 0.8201, 0.9536, 0.672], ["O", 0.094, 0.1527, 0.9184], ["O", 0.3585, 0.2265, 0.8202], ["O", 0.3719, 0.2971, 0.8818]]}, "definitions": "The barrier for holes is the channel's valence edge less the insulator's, and that for electrons is the insulator's conduction edge less the channel's. By our own rule, the glass's valence edge passes over one filled level for every 20 anions, which in oxides usually puts it 0.2 to 0.7 eV under the highest, and with nitrogen can put it further. Its conduction edge passes over up to as many empty levels that are spread over fewer than ten atoms.", "run_times": ["r²SCAN and HSE06 on the channel's crystal (8 atoms): 8 s on 16 vCPUs (Intel Xeon).", "melt, quench and vibrations of the glass with PET-MAD, 6 runs (105 atoms): 1,782 to 2,301 s each on 4 vCPUs (AMD EPYC).", "r²SCAN relaxation of the glass in the DFT code, 6 runs (105 atoms): 285 to 646 s each on 16 vCPUs (Intel Xeon).", "levels of the glass in the DFT code, once with HSE06 and twice with dielectric-dependent PBE0, 6 runs (105 atoms): 601 to 1,326 s each on 16 vCPUs (Intel Xeon).", "melt and quench of the insulator on the channel with PET-MAD, 10 runs (278 atoms): 1,133 to 2,535 s each on 16 vCPUs (AMD EPYC).", "r²SCAN relaxation of the stack in the DFT code, 10 runs (374 atoms): 211 to 961 s each on 16 vCPUs (Intel Xeon)."]}